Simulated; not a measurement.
{"formula": "RhPt9Cu2", "space_group": "P4/mmm", "property": "magnetocrystalline anisotropy and orbital moments", "method": {"name": "r²SCAN with spin–orbit coupling, in the projected form, by second variation, summed by tetrahedra", "program": "dft", "known_error": "On 20 ferromagnetic metals in our tests, given their measured structures and orders, it had the measured easy direction for 16 and the anisotropy constant within a factor of two for 10, but another order can reverse its sign. r²SCAN has no unique form for spins that can tilt. On 60 random magnets with small cells, in the DFT code but with smearing, older PAW data and coarser k-meshes, the spin–orbit part in its multicollinear form, which we trust less, differed from the projected form's by a median of 21%, and had the other sign for 6. In the projected form, second variation came within 10% of self-consistent runs for 56 of the 58 of those that had both."}, "notes": ["In the calculated order, spins are parallel out to 10.98 Å, and opposed in 1/3 of the Rh–Rh pairs at 11.64 Å and in half at 12.27 Å. The real crystal's pattern can be another.", "With so heavy an element, second variation can be a third off a self-consistent result.", "The anisotropy is for 0 K, and includes the dipolar energy. We haven't tested the orbital moments against measurements.", "An element's sites are numbered as they come in the structure.", "The remaining notes are on the crystal's structure and ground state.", "The magnetic orders were compared without spin–orbit coupling, which is strong on Rh, and can change which is lowest.", "r²SCAN can give a metal moments that are too large, or that the real one lacks, and can choose the wrong order."], "structure": {"cell": {"a": 3.881, "c": 11.639}, "sites": [["Rh", "1a", 0, 0, 0], ["Pt", "1c", 0.5, 0.5, 0], ["Pt", "2e", 0, 0.5, 0.5], ["Pt", "2h", 0.5, 0.5, 0.3358], ["Pt", "4i", 0, 0.5, 0.1698], ["Cu", "2g", 0, 0, 0.3347]], "relaxed_in": "r²SCAN", "starting_structure": "a calculated one from the Alexandria database"}, "values": {"anisotropy_constant_MJ_per_m3": 2.14, "anisotropy_energy_meV_per_magnetic_atom": 2.3, "easy_axis": "c", "direction_is_clear_of_the_k_point_error": true, "orbital_moments_μB": {"spins along c": {"Rh": -0.008, "Pt1": 0.071, "Pt3": 0.026, "Pt4": 0.047, "Cu": -0.009}, "spins along a": {"Rh": 0.011, "Pt1": 0.064, "Pt3": 0.022, "Pt4": 0.057, "Cu": -0.006}}}, "ground_state": {"method": "r²SCAN", "program": "dft", "energy_above_hull_meV_per_atom": 4, "magnetic_order": "antiferromagnetic"}, "notes_on_the_results": {"notes": ["Spin–orbit coupling is added to the collinear state by second variation. In r²SCAN the spin moments within atomic spheres are Rh ±0.99, Pt1 ±0.25, Pt3 ±0.08, Pt4 ±0.23 μB.", "The easy axis is c. Spins at right angles to it, along a, cost 2.34 meV per magnetic atom more, so K = 2.14 MJ/m³, to within about 0.30 from the k-points and how they are summed.", "In meV per magnetic atom, the energy along a less that along c is made of +1.70 from spin–orbit coupling in second variation with smearing, +0.66 from removing the smearing and −0.02 from the dipolar fields between the atoms (without a sample's shape). Half the change in each element's spin–orbit energy is Rh −0.24, Pt +1.18, Cu −0.14. That splits what two elements cause together equally between them, and would add up to the first part if second order were exact. Here the shares add up to +0.80, which is far from it, so they are at best a rough guide to which element causes the anisotropy.", "Orbital moments are means over a site's atoms, projected on orthogonalised (Löwdin) atomic orbitals, in second variation, and positive where parallel to the atom's spin.", "The dipolar part is summed over the spin density of the run without spin–orbit coupling. It leaves out each atom's field on itself, taking an atom to be all the points that lie nearest to it.", "In its projected form, r²SCAN sees the spin density only along the direction that is being tested, so a tilt of the spins away from that direction has no exchange field.", "By the DFT code's own check, second variation's spin–orbit part may be off even in sign, through terms of higher order in the coupling or too coarse a k-mesh.", "The finest k-mesh has 4,374 points. The directions' energies are summed on it by tetrahedra, which have no smearing but converge more slowly with the k-mesh. The density, the spin and orbital moments and the elements' shares have a Gaussian smearing of 0.1 eV. The PAW data and the cutoff, of 627 eV, are the defaults of the DFT code."]}, "run_times": {"this_property": ["r²SCAN single point (24 atoms, 162 k-points, spin-polarised): 38 s on 16 vCPUs (Intel Xeon).", "NumPy and SciPy, dipolar sum over the spin density: 11 s on 16 vCPUs (Intel Xeon).", "r²SCAN single point with force-theorem magnetic anisotropy, continued from the converged state, 3 runs (24 atoms, 162 k-points, spin-polarised): from 1.7 min to 14 min (4,374-point k-mesh for the non-self-consistent bands) on 16 vCPUs (Intel Xeon), summing to 23 min.", "Together these used 6.2 vCPU-hours."]}}